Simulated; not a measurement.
{"formula": "FeCuSn4", "space_group": "I4/mcm", "property": "relaxed structure and formation energy", "method": {"name": "r²SCAN", "program": "dft", "known_error": "On magnetic metals in our tests, it missed measured formation enthalpies by 0.08 eV per atom and volumes by 2% on average. Its competing phases and elements may have used any of our builds. Put on one zero, their energies agreed within 0.13 meV per atom in nine of ten, but about one magnetic run in fifty ended in another state."}, "notes": ["A learned potential took the relaxation's first steps, and DFT finished it. No distortion of lower symmetry was looked for, except any that an order of spins or orbitals brings, so the crystal may be unstable against one.", "The values with spin–orbit coupling rest on a further run, with no atom moved and the spins started along c. All the others leave it out.", "The hull is built from a list of measured and predicted phases of these elements, in the same method. Most of those were relaxed by a learned potential and then loosely by DFT, which in a few left the potential's cell as it was.", "In our tests the cohesive energies of 22 transition metals missed by 0.4 eV per atom on average, and a compound carries its elements' errors in proportion.", "The states at the Fermi level are averaged over about 0.1 eV.", "Our list of phases has no other structure of this formula, so none was compared.", "r²SCAN puts the magnetic metals Cr, Fe and Co too low in energy beside many of their compounds, so one that has been made can seem unstable, most of all where that element is among its competing phases. In our tests, the formation energies of CoSb, Co₂P, Zr₂Co, HfCo₂, FeGe, FeSi and Cr₃Si lay about 0.1 to 0.2 eV per atom above measured ones, but those of Pt's alloys with Cr or Fe (CrPt₃, FePt, FePt₃ and Fe₃Pt) lay about as far below. r²SCAN puts grey tin, the reference for Sn, about 0.1 eV per atom too far below white tin, the metal (against the real difference in Mehl et al., arXiv:2010.07168). So a metal's formation energy can be about 0.1 eV too high for each Sn atom, as our fit to measured intermetallics also finds, with a wide scatter. That changes its energy above the hull only where elemental Sn is a competing phase.", "r²SCAN can give a metal moments that are too large, or that the real one lacks, and can choose the wrong order."], "structure": {"cell": {"a": 6.546, "c": 11.291}, "sites": [["Fe", "4a", 0, 0, 0.25], ["Cu", "4c", 0, 0, 0], ["Sn", "16l", 0.162, 0.662, 0.1339]], "relaxed_in": "r²SCAN", "before_relaxation": {"source": "a calculated one from the Alexandria database", "space_group": "I4/mcm", "cell": {"a": 6.548, "c": 11.195}, "sites": [["Fe", "4a", 0, 0, 0.25], ["Cu", "4c", 0, 0, 0], ["Sn", "16l", 0.1627, 0.6627, 0.1364]]}}, "values": {"formation_energy_eV_per_atom": 0.185, "energy_above_hull_meV_per_atom": 185, "cohesive_energy_eV_per_atom": 3.42, "band_gap_eV": 0.0, "states_at_fermi_level_per_eV_per_atom": 0.29, "unenhanced_sommerfeld_coefficient_mJ_per_K2_per_mol_of_atoms": 0.7, "density_g_per_cm3": 8.16, "volume_Å3_per_atom": 20.16, "magnetic_order": "antiferromagnetic", "kind_of_order_is_decided_in_this_method": true, "net_moment_μB_per_formula_unit": 0.0, "formation_energy_with_spin_orbit_eV_per_atom": 0.189, "band_gap_with_spin_orbit_eV": 0.0, "states_at_fermi_level_with_spin_orbit_per_eV_per_atom": 0.3, "dimensions_of_bonding": 3, "is_polar": false, "nearest_neighbours_Å": {"Fe–Sn": 2.78, "Fe–Cu": 2.82}, "neighbours": {"Fe": "8 Sn at 2.78 Å and 2 Cu at 2.82 Å", "Cu": "2 Fe at 2.82 Å and 8 Sn at 2.88 Å", "Sn": "2 Fe at 2.78 Å, 2 Cu at 2.88 Å and 9 Sn at 3.00 to 3.47 Å"}, "lowest_mixture_of_other_formulas": [{"formula": "Sn", "share_of_atoms": 0.667}, {"formula": "Cu", "share_of_atoms": 0.167}, {"formula": "Fe", "share_of_atoms": 0.167}], "energy_above_that_mixture_meV_per_atom": 185}, "notes_on_the_results": {"notes": ["The formation energy is relative to ferromagnetic bcc Fe, fcc Cu and grey Sn.", "Its electrons could fill whole bands, but these overlap the next by at least 0.73 eV."]}, "run_times": {"relaxation_and_ground_state": ["The learned potential PET-OMat, first guess at the structure, which DFT may not use (12 atoms): 7 s on 4 vCPUs (AMD EPYC).", "r²SCAN single point, 8 runs (12 atoms): from 19 s (36 k-points, spin-polarised) to 56 s (200 k-points, spin-polarised, light settings) on 4 vCPUs (Intel Xeon), summing to 4.7 min.", "r²SCAN single point, 10 runs (spin-polarised): from 27 s (24 atoms, 100 k-points, light settings) to 98 s (24 atoms, 108 k-points, light settings) on 16 vCPUs, summing to 7.4 min.", "r²SCAN relaxation, 3 runs (spin-polarised): from 34 s (12 atoms, 200 k-points, 5 steps) to 84 s (24 atoms, 192 k-points, 4 steps) on 16 vCPUs (Intel Xeon), summing to 2.8 min.", "r²SCAN single point with band energies (24 atoms, 192 k-points, bands at 66 k-points, spin-polarised): 95 s on 16 vCPUs (Intel Xeon).", "r²SCAN single point with density of states (24 atoms, 75 k-points, 600-point k-mesh for the density of states, spin-polarised): 96 s on 16 vCPUs (Intel Xeon).", "r²SCAN+SOC single point with density of states (24 atoms, 75 k-points, 600-point k-mesh for the density of states): 99 s on 16 vCPUs (AMD EPYC).", "Together these used 4.3 vCPU-hours."]}}